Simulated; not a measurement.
{"formula": "Mg2ZnO3", "space_group": "P-3m1", "property": "point defect", "of": {"defect": "Li on Zn's site"}, "method": {"name": "HSE06 supercell at one k-point, with the atoms held where r²SCAN left them after a search in PBEsol, and corrected for its size", "program": "VASP 6.6.1, with our DFT code for the band gap and the permittivities, and pydefect 0.10.1 for the correction", "known_error": "Only two deep acceptors' levels were checked, which were 0.06 and 0.13 eV deeper than measured; it binds localised holes less deeply than our study in r²SCAN, by up to 2 eV in the widest gaps."}, "notes": ["Charges from +1 to −1 were calculated, in a supercell of 96 atoms whose images lie 10.4 Å apart. There, at one mean-value k-point, away from Γ, VASP relaxed nine defect structures with PBEsol, and then, with r²SCAN, the best at each charge that the defect held. A relaxation stops, often at its first step in the second functional, once it is predicted to gain under 4 meV more in the first or 8 meV in the second, and that gain is counted. One that runs out of steps may have up to 50 meV left. The size correction (after Kumagai and Oba) uses a static permittivity of 12.3 to 14.2 by axis.", "Only the nearest neighbours are listed, so longer bonds may be left out.", "The remaining notes are on the crystal's structure and ground state.", "The gap in r²SCAN is typically 20 to 30% too narrow, by our tests."], "caution": "Some of these results are doubtful; see the notes after them.", "values": {"host_band_gap_eV": 4.97, "stable_charges": [0, -1], "further_charges_may_be_stable": true, "transition_levels": [{"charges": "0/-1", "above_valence_band_eV": null, "below_conduction_band_eV": null}]}, "structure": {"cell": {"a": 2.991, "c": 7.307}, "sites": [["Mg", "2d", "1/3", "2/3", 0.3341], ["Zn", "1a", 0, 0, 0], ["O", "1b", 0, 0, 0.5], ["O", "2d", "1/3", "2/3", 0.8283]], "relaxed_in": "r²SCAN", "starting_structure": "a calculated one from the Materials Project"}, "ground_state": {"method": "r²SCAN", "program": "our DFT code", "energy_above_hull_meV_per_atom": 34, "magnetic_order": "none"}, "notes_on_the_results": {"notes": ["VASP then ran HSE06 on two of the defect's structures and on the perfect cell, with the atoms held. Those are the states that were stable in r²SCAN or might become so, and the hybrid hasn't tested any other charge. The valence-band top is the perfect cell's highest level, moved by r²SCAN's step from its k-point to the true top, and the gap of 5.0 eV is HSE06's by our DFT code.", "As the Fermi level rises through the gap, the defect's charge goes from 0 to −1. (0/−1) isn't settled: at a charge of 0, the study in r²SCAN, with self-interaction taken out, traps its hole, and the hybrid binds it less than that study does, and by under 0.6 eV if at all, on a structure from that study. It isn't known whether the defect can turn positive.", "Counting from the valence-band top, the study from r²SCAN's energies, in the same gap, has (0/−1) at 0.83 eV. That study's energy at a charge of 0 isn't plain r²SCAN's, whose self-interaction tends to spread a carrier. The trapped hole's energy is taken from its orbital, as calculated in the same structure without that carrier.", "At a charge of −1, it has 6 O at 2.17 Å, where Zn had 6 O at 2.13 Å.", "With self-interaction taken out, the study in r²SCAN traps a hole 0.83 eV from the valence-band top, at a charge of 0. Methods can differ by half an eV or more on such a carrier, even on one structure.", "These further numbers aren't settled. A state at a charge of 0 isn't counted, since a carrier is bound less than in r²SCAN with its self-interaction taken out. If it is counted, then by HSE06's own states, at 0 and −1, (0/−1) lies 0.18 eV above the valence-band top. The energy of so spread a hole depends on the cell. At its one k-point, the perfect crystal's highest filled level lies 0.10 eV below the valence-band top, and the hole gains up to 0.14 eV by exchange with itself.", "No starting structure put a second hole into the first one's distortion, so a state with two may lie lower than any here, which would deepen its level or add one.", "HSE06 often makes so wide a gap too narrow, by a few tenths of an eV or, in the widest, by over 2 eV, so levels may lie further from one edge or both than is given, and one just inside the true gap may be missed.", "The remaining notes are on the crystal's structure and ground state.", "Learned potentials relaxed some other structures of this formula and put them higher, and DFT didn't calculate them, so one may still be lower."]}, "run_times": {"this_property": ["Our DFT code, r²SCAN single point (6 atoms, 243 k-points): 3 s on 4 vCPUs (AMD EPYC 9R45).", "Our DFT code, HSE06 single point with band energies (6 atoms, 147 k-points, bands at 3 k-points): 15 s on 16 vCPUs (AMD EPYC).", "Our DFT code, r²SCAN single point with band energies (6 atoms, 400 k-points, bands at 4 k-points): 3 s on 4 vCPUs (AMD EPYC 9R45).", "Our DFT code, r²SCAN DFPT Γ-point phonons, permittivity and Born charges with their ground state (6 atoms, 243 k-points, further k-points of its own for the field's response): 12 s on 4 vCPUs (AMD EPYC 9R45).", "pydefect, finite-size charge corrections, 15 runs: 2 to 3 s each on 4 vCPUs (AMD EPYC), summing to 32 s.", "Its runs, timed or not, include those on the perfect crystal, and the semilocal search for the defect's structures."]}}